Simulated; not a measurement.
{"formula": "NH4CuCl3", "space_group": "P-4m2", "property": "relaxed structure and formation energy", "method": {"name": "r²SCAN", "program": "dft", "known_error": "On oxides and halides in our tests, it missed measured formation enthalpies by 0.07 eV per atom and volumes by 1% on average. Its competing phases and elements may have used any of our builds. Put on one zero, their energies agreed within 0.13 meV per atom in nine of ten, but about one magnetic run in fifty ended in another state."}, "notes": ["A learned potential took the relaxation's first steps, and DFT finished it. No distortion of lower symmetry was looked for, except any that an order of spins or orbitals brings, so the crystal may be unstable against one.", "The hull is built from a list of measured and predicted phases of these elements, in the same method. Most of those were relaxed by a learned potential and then loosely by DFT, which in a few left the potential's cell as it was.", "In our tests the cohesive energies of 22 transition metals missed by 0.4 eV per atom on average, and a compound carries its elements' errors in proportion.", "The states at the Fermi level are averaged over about 0.1 eV.", "The formation energy leaves out zero-point energy, which matters with so much hydrogen, and in our tests those of compounds rich in N–H bonds lay 0.06 to 0.19 eV per atom below their measured enthalpies.", "A label such as Cl1 counts that element's sites, in the structure's order.", "Our list of phases has no other structure of this formula, so none was compared.", "r²SCAN binds monovalent Cu in halides too weakly against divalent Cu and the metal, by 0.3 to 0.5 eV for each Cu atom in our tests against measurement. So it makes the real CuCl, CuBr and CuI unstable, and halides with less Cu too stable.", "Without a U, r²SCAN can turn an insulating oxide or halide with moments into a metal."], "caution": "Some of these results are doubtful; see the notes after them.", "values": {"formation_energy_eV_per_atom": -0.681, "energy_above_hull_meV_per_atom": 14, "cohesive_energy_eV_per_atom": 3.12, "band_gap_eV": 0.0, "states_at_fermi_level_per_eV_per_atom": 0.15, "unenhanced_sommerfeld_coefficient_mJ_per_K2_per_mol_of_atoms": 0.36, "density_g_per_cm3": 2.77, "volume_Å3_per_atom": 12.52, "magnetic_order": "antiferromagnetic", "kind_of_order_is_decided_in_this_method": false, "net_moment_μB_per_formula_unit": 0.0, "dimensions_of_bonding": 3, "is_polar": false, "nearest_neighbours_Å": {"N–H": 1.03, "Cu–Cl": 2.37, "H–Cl": 2.37}, "neighbours": {"N": "4 H at 1.03 Å", "H": "1 N at 1.03 Å, facing 1 Cl at 2.37 Å (N–H···Cl 168°)", "Cu": "6 Cl (2 at 2.37 and 4 at 2.44 Å) [CuCl₆ octahedron]", "Cl1": "2 Cu at 2.37 Å (180° apart)", "Cl2": "2 H at 2.37 Å (bonded to other atoms) and 2 Cu at 2.44 Å (Cu–Cl–Cu 178°)"}, "lowest_mixture_of_other_formulas": [{"formula": "NH4Cl", "space_group": "P-43m", "share_of_atoms": 0.667, "formation_energy_eV_per_atom": -0.664, "structure_is_from": "the Materials Project"}, {"formula": "CuCl2", "space_group": "C2/m", "share_of_atoms": 0.333, "formation_energy_eV_per_atom": -0.755, "structure_is_from": "the Materials Project"}], "energy_above_that_mixture_meV_per_atom": 14}, "measured": ["Measured on NH4CuCl3 (P21/c): density 2.42 g/cm³."], "structure": {"cell": {"a": 4.872, "c": 4.746}, "sites": [["N", "1a", 0, 0, 0], ["H", "4j", 0.1714, 0, 0.1255], ["Cu", "1c", 0.5, 0.5, 0.5], ["Cl", "1b", 0.5, 0.5, 0], ["Cl", "2g", 0, 0.5, 0.5071]], "relaxed_in": "r²SCAN", "before_relaxation": {"source": "a calculated one from the Alexandria database", "space_group": "P-4m2", "cell": {"a": 4.918, "c": 4.786}, "sites": [["N", "1a", 0, 0, 0], ["H", "4j", 0.1713, 0, 0.1257], ["Cu", "1c", 0.5, 0.5, 0.5], ["Cl", "1b", 0.5, 0.5, 0], ["Cl", "2g", 0, 0.5, 0.5169]]}}, "notes_on_the_results": {"notes": ["Through its 6 Cl, Cu shares corners with 6 Cu (Cu–Cl–Cu 178 to 180°). That count leaves out N.", "The formation energy is relative to N₂ molecules, H₂ molecules, fcc Cu and Cl₂ molecules.", "The magnetic order is undecided, since the lowest states are too close to rank with confidence. DFT often gives a metal weak moments that the real one lacks, so this one's may not be real.", "Its electrons could fill whole bands, but these overlap the next by at least 1.74 eV."]}, "run_times": {"relaxation_and_ground_state": ["The learned potential PET-MAD, first guess at the structure, which DFT may not use (9 atoms): 12 s on 4 vCPUs (Intel Xeon).", "r²SCAN single point, 11 runs: from 6 s (9 atoms, 180 k-points, light settings) to 35 s (18 atoms, 96 k-points, spin-polarised, light settings) on 4 vCPUs, summing to 2.5 min.", "r²SCAN relaxation, 5 runs: from 6 s (9 atoms, 768 k-points, 4 steps) to 30 s (18 atoms, 384 k-points, spin-polarised, 4 steps) on 16 vCPUs, summing to 74 s.", "r²SCAN relaxation, 2 runs (18 atoms, 384 k-points, spin-polarised, 4 steps): 2.4 to 4.8 min each on 16 vCPUs (Intel Xeon).", "r²SCAN single point, 2 runs (18 atoms, 384 k-points, spin-polarised): 60 to 70 s each on 16 vCPUs (Intel Xeon).", "r²SCAN single point with band energies (18 atoms, 384 k-points, bands at 121 k-points, spin-polarised): 37 s on 16 vCPUs (Intel Xeon).", "Together these used 3.2 vCPU-hours."]}}